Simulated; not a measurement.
{"step": "AlH2(N(CH3)2)* → AlH(N(CH3)2)* + H*", "face": "η₂-CuAl(001)", "about": "Part of a network of reactions for the thermal atomic layer deposition of CuAl on itself. The slab was cut from the crystal at rev-vdW-DF2's lattice (a = 12.064, b = 4.085, c = 6.914 Å), and is 11.3 Å thick, with its lowest 70% of atoms held and Al and Cu outermost. That cell is monoclinic, with β = 124.9°. In rev-vdW-DF2 it had the lowest surface energy of 43 endings of 6 low-index faces that aren't polar, each in its smallest cell, at chemical potentials midway between those of the film's equilibria with its two neighbouring solids. In rev-vdW-DF2's tests of this slab with Cl, CO and an adatom, a finer k-mesh than the energies' moved an energy of adsorption by up to 0.02 eV (1.6%), a wider cell (where the site was the same) by 0.01 eV (1.1%), and more held layers by 0.05 eV (3.6%), where the percentages are of those energies' mean size. The film is taken to be this form of the crystal, though it may grow in another, or be amorphous.", "method": "Plane-wave PAW DFT in our DFT code. rev-vdW-DF2 made the structures and vibrations, from starts that learned potentials proposed, and r²SCAN+rVV10, optB88-vdW and RPBE are single points on those structures. optB88-vdW is close kin to rev-vdW-DF2, so their agreement shows little, and RPBE has no dispersion, so it binds large fragments too weakly. A star marks what is adsorbed. Each fragment is alone in its cell on a clean face, where a film that grows is crowded and rough. Energies are electronic, with no zero-point energy unless they say so. The slab is Al60Cu55, with its lowest 80 atoms held, in a cell of 1.23 nm² by 27.5 Å, with a dipole correction. Its k-mesh is 2×2 shifted for structures and 3×3 shifted for energies, which are extrapolated from a Gaussian smearing of 0.2 eV. Each energy had a search for lower electronic states. rev-vdW-DF2's also tested for a magnet, and the other methods have spin only where it found one. Wavenumbers are with the slab held still, so by the reduced mass the stretch of a bond to one of its atoms is too low, by up to about half where that atom is much the lighter. Reactants and products are each at their lowest found, and apart, from runs that aren't among those timed here. Free molecules and solids were relaxed in rev-vdW-DF2 too, in cells and meshes of their own, and each method has one cutoff for them and the slab. Atoms count as bonded within 1.22 times the sum of their covalent radii plus 0.1 Å, and hollows of different stacking aren't told apart.", "search": "The learned potential PET-MAD began 18 scans and 40 guesses with the bonds half made, and refined the lowest, which it also tried at 24 other places. Another learned potential climbed from 32 copies of the lowest tops. DFT tried 2 of the lowest paths, and a lower one may exist. Moves between sites and conformers are taken to be faster than the step. One calculator jumped between all these structures, which is the likely cause of any warning on its trajectory's energy.", "known_errors": ["Against 15 barriers of small molecules on Ru, Rh, Ir and NiAl, derived from measurements (three are those of functionals that match molecular beams, one of them RPBE), the mean absolute error was 0.41 eV (46% of the mean size) in rev-vdW-DF2, 0.50 (55%) in r²SCAN+rVV10, 0.35 (39%) in optB88-vdW and 0.16 (18%) in RPBE. On average rev-vdW-DF2 put the 7 from the gas 0.56 eV (77%) too low, the 5 splittings on the surface 0.29 eV (31%) too low and the 3 recombinations 0.28 eV (22%) too high. In rev-vdW-DF2, 29 differences between them of over 0.2 eV (0.87 on average) were 58% off, and 86% had the right sign. So rev-vdW-DF2 missed our pass mark (0.2 eV and 25%, with differences under 50% off and 85% right in sign). RPBE met it. Trends between faces are barely tested. No measured case had a halogen, a precursor or a large ligand, or was on Mo or a silicide.", "In all 26 whole reactions that were checked against tabulated enthalpies (of metal halides, carbonyls and RuO₄), all four methods put the way from the gaseous precursor to the film too far uphill, by a mean 1.6 to 1.9 eV a molecule (47% to 57% of the mean size). Their spread doesn't show this error, and how it's shared among the steps is unknown.", "A random 162 steps were searched again on PET-MAD alone, about three times as hard and from another seed. In rev-vdW-DF2 its top was over 0.1 eV lower (about 14% of a typical barrier) in 24, and that much higher in 11. Only 10 of the lower ones were converged saddles that lead to the products, and those were at most 0.5 eV lower.", "As a test of the program alone, VASP made r²SCAN+rVV10 single points on the same structures for 1099 steps of smaller fragments without spin. Its barriers differed from our DFT code's by a mean 0.004 eV (0.6% of their mean size), and by at most 0.03."], "outcome": "The top is a saddle that was converged on DFT's forces, with a negative curvature along its mode. DFT relaxations from its two sides gave the structures before and after it. Those could stop at 0.05 eV/Å, so either may be a shelf and no true minimum.", "top_above_the_reactants_eV": {"rev-vdW-DF2": 0.66, "r²SCAN+rVV10": 0.69, "optB88-vdW": 0.74, "RPBE": 0.69, "range": "0.08 eV, 12% of their mean size (0.08 eV without RPBE)"}, "top_above_the_free_molecule_eV": {"rev-vdW-DF2": -1.93, "r²SCAN+rVV10": -2.21, "optB88-vdW": -1.9, "RPBE": -0.92, "range": "1.29 eV, 74% of their mean size (0.31 eV without RPBE)", "signs": "agree"}, "reaction_energy_eV": {"rev-vdW-DF2": 0.18, "r²SCAN+rVV10": 0.35, "optB88-vdW": 0.13, "RPBE": 0.15, "range": "0.22 eV, 109% of their mean size (0.22 eV without RPBE)", "signs": "agree"}, "rates": {"about": "By transition-state theory, at kT/h over the highest in free energy of the top and the two sides, with no tunnelling, diffusion or count of equivalent paths. Where two fragments meet, a constant is per site, and is to be multiplied by both coverages. The adsorbate's atoms vibrate harmonically on a rigid slab, with imaginary modes and those under 50 cm⁻¹ raised to that, which understates the entropy of what is loosely bound.", "°C": [200, 300, 400], "forward": {"rev-vdW-DF2_zero_point_change_to_the_top_eV": -0.06, "rev-vdW-DF2_prefactor_over_the_top_at_300_°C_per_s": "4.7e+12", "log10_rate_constant_per_s": {"rev-vdW-DF2": [6.3, 7.4, 8.3], "r²SCAN+rVV10": [5.9, 7.1, 8.0], "optB88-vdW": [5.4, 6.7, 7.6], "RPBE": [5.9, 7.1, 8.0], "range": [0.9, 0.7, 0.7], "range_without_RPBE": [0.9, 0.7, 0.7]}}, "backward": {"rev-vdW-DF2_zero_point_change_to_the_top_eV": -0.02, "rev-vdW-DF2_prefactor_over_the_top_at_300_°C_per_s": "2.5e+12", "log10_rate_constant_per_s": {"rev-vdW-DF2": [7.5, 8.4, 9.0], "r²SCAN+rVV10": [9.0, 9.6, 10.0], "optB88-vdW": [6.1, 7.2, 8.0], "RPBE": [6.8, 7.7, 8.4], "range": [2.9, 2.4, 2.0], "range_without_RPBE": [2.9, 2.4, 2.0]}}, "from_the_gas": {"about": "Of an ideal gas that is trapped at every collision, and then either leaves or takes this step, on 15 sites a nm².", "collisions_per_site_and_s_at_10_Pa": [9400.0, 8600.0, 7900.0], "log10_chance_per_collision": {"rev-vdW-DF2": [0.0, 0.0, 0.0], "r²SCAN+rVV10": [0.0, 0.0, 0.0], "optB88-vdW": [0.0, 0.0, 0.0], "RPBE": [0.0, 0.0, 0.0], "range": [0.0, 0.0, 0.0], "range_without_RPBE": [0.0, 0.0, 0.0]}}}, "in_rev-vdW-DF2": {"apart": {"AlH2(N(CH3)2)*": "Al to 2 Al and 1 Cu; N to 1 Al; H to 1 Al", "AlH(N(CH3)2)*": "Al to 3 Al and 1 Cu; N to 1 Al", "H*": "H to 1 Al"}, "along_the_path": {"before": {"eV_against_the_top_on_the_structures_mesh": -0.23, "parting_Al1–H12_Å": 1.79, "bonded": "Al to 3 Al and 2 Cu; N to 1 Al; H to 1 Al; H to 1 Cu"}, "top": {"eV_against_the_top_on_the_structures_mesh": 0.0, "parting_Al1–H12_Å": 2.65, "bonded": "Al to 3 Al and 2 Cu; N to 1 Al; H to 1 Al; H to 1 Cu"}, "after": {"eV_against_the_top_on_the_structures_mesh": -0.08, "parting_Al1–H12_Å": 3.36, "bonded": "Al to 3 Al and 2 Cu; N to 1 Al; H to 1 Al; H to 1 Al and 1 Cu"}}, "at_the_top": {"bonds_to_the_slab_Å": {"Al1–Al(s)": [2.55, 2.66, 2.71], "Al1–Cu(s)": [2.6, 2.73], "N6–Al(s)": [2.05], "H11–Al(s)": [1.81], "H12–Cu(s)": [1.56]}, "own_bonds_Å": {"Al1–N6": 1.97, "C2–N6": 1.48, "N6–C7": 1.48, "Al1–H11": 1.74}, "bader_charge_e": "not given, as its basins were doubtful", "work_function_eV": {"clean": 4.09, "with_it": 3.69}, "d_band_centre_of_the_bonded_atoms_when_clean_eV": -3.68, "largest_move_of_a_slab_atom_Å": 0.39, "wavenumbers_cm-1": "375i 114 123 158 200 210 240 242 260 304 349 423 461 512 654 888 977 1014 1079 1093 1136 1205 1286 1381 1407 1424 1434 1445 1450 1586 2894 2906 2953 2961 2995 3026", "structure_Å": "Al1 0.00 0.00 1.39; C2 2.48 0.46 3.01; H3 3.54 0.17 3.11; H4 2.44 1.49 2.62; H5 2.02 0.45 4.01; N6 1.77 -0.47 2.11; C7 1.84 -1.82 2.71; H8 1.46 -1.80 3.75; H9 1.22 -2.53 2.14; H10 2.88 -2.18 2.73; H11 -1.26 1.16 1.69; H12 0.90 2.50 1.42; Cu(s) 0.15 0.11 -1.20; Al(s) -1.34 1.85 0.02; Al(s) 2.40 -0.32 0.17; Cu(s) 1.24 1.98 -0.01; Al(s) -1.10 -1.98 0.22"}}, "notes": ["No barrier was sought between the gas and its adsorbed state."], "run_times": ["a search for a fragment's poses with the learned potential PET-MAD (127 atoms): 1,006 s on 16 vCPUs (AMD EPYC).", "a search for a step's saddles with the learned potential PET-MAD (127 atoms): 1,182 s on 16 vCPUs (AMD EPYC).", "rev-vdW-DF2 search for a saddle and its ends in our DFT code, with the learned potential PET-MAD choosing the steps (127 atoms): 761 s on 16 vCPUs (AMD EPYC).", "rev-vdW-DF2 relaxation of a slab in our DFT code (115 atoms): 109 s on 16 vCPUs (Intel Xeon).", "rev-vdW-DF2 single point on a slab in our DFT code, with a search for lower electronic states, 3 runs (115 to 127 atoms): 61 to 696 s each on 16 vCPUs (AMD EPYC, Intel Xeon).", "r²SCAN+rVV10 single point on a slab in our DFT code, with a search for lower electronic states, 2 runs (115 to 127 atoms): 171 to 647 s each on 16 vCPUs (AMD EPYC, Intel Xeon).", "optB88-vdW single point on a slab in our DFT code, with a search for lower electronic states, 2 runs (115 to 127 atoms): 154 to 266 s each on 16 vCPUs (Intel Xeon).", "RPBE single point on a slab in our DFT code, with a search for lower electronic states, 2 runs (115 to 127 atoms): 43 to 74 s each on 16 vCPUs (AMD EPYC).", "searches for saddles and their ends with a learned potential, and not DFT (127 atoms): 17 s on one shared H100.", "rev-vdW-DF2 force constants of an adsorbate by finite differences in our DFT code, 2 runs (127 atoms): 882 to 980 s each on 16 vCPUs (AMD EPYC, Intel Xeon)."]}